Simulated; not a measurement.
{"material": "amorphous Ge₁₈As₅Te₄₀S₃₇", "nominal_atomic_percent": {"As": 5.0, "Ge": 18.0, "S": 37.0, "Te": 40.0}, "how_its_cells_were_made": "A learned potential (a NEP) cooled 6 melts of about 100 atoms (starting temperature 1200 K) at 0.7 K/ps, under 0.3 GPa, and another, PET-MAD, annealed them. VASP, in r²SCAN+rVV10 without spin, then relaxed each glass's atoms and volume at 0 K. The melts were cooled under a load, which was chosen to bring six trial glasses near their measured densities. So fast a quench leaves more disorder than a real glass has, and the composition may really crystallise or unmix.", "caution": "Some of these results are doubtful; see the notes after them.", "cell": "Number 3 of 6. One cell's values scatter about the glass's.", "atoms_in_the_cell": {"As": 4, "Ge": 18, "S": 37, "Te": 40}, "structure": {"method": "A learned potential's quench, last relaxed in r²SCAN+rVV10 by our DFT code.", "cubic_cell_side_angstrom": 14.707, "positions_angstrom": {"As": [[2.51, 2.91, 13.98], [13.57, 6.04, 10.03], [8.81, 6.0, 12.21], [2.66, 7.74, 7.26]], "Ge": [[4.64, 7.43, 9.94], [10.04, 13.06, 11.17], [2.3, 11.19, 13.36], [5.4, 9.66, 7.46], [6.26, 7.27, 1.51], [14.39, 9.19, 14.53], [0.21, 5.13, 6.67], [4.11, 10.71, 10.54], [8.79, 8.9, 14.28], [1.43, 14.45, 14.17], [14.16, 0.87, 11.44], [7.33, 12.32, 10.53], [0.49, 3.56, 9.72], [11.5, 10.83, 13.52], [13.13, 1.62, 0.21], [3.08, 8.37, 0.45], [11.69, 7.42, 13.53], [4.59, 5.73, 13.26]], "S": [[2.63, 6.63, 13.81], [6.03, 10.88, 11.65], [4.08, 10.03, 14.08], [9.29, 11.28, 10.06], [0.5, 1.1, 0.95], [6.39, 8.54, 9.09], [11.86, 12.72, 12.39], [7.21, 10.42, 6.44], [8.12, 13.69, 12.13], [0.55, 9.99, 12.66], [3.97, 11.14, 8.35], [6.95, 9.25, 0.74], [0.9, 5.43, 10.86], [13.73, 7.07, 14.33], [1.37, 1.82, 10.77], [0.09, 13.77, 12.57], [4.2, 7.76, 2.27], [4.33, 8.52, 5.91], [3.08, 8.74, 10.8], [6.27, 5.59, 0.03], [1.94, 12.51, 0.42], [3.31, 0.8, 13.61], [2.75, 12.24, 11.43], [1.33, 3.46, 7.67], [3.77, 6.08, 8.41], [1.2, 9.02, 1.46], [8.6, 8.27, 12.17], [10.33, 7.65, 0.59], [9.42, 11.05, 14.27], [12.99, 3.87, 9.6], [12.96, 2.21, 12.74], [11.9, 9.16, 12.13], [11.11, 5.63, 12.39], [12.84, 10.6, 0.62], [14.11, 6.79, 7.93], [5.79, 6.41, 11.51], [4.11, 3.69, 12.54]], "Te": [[5.26, 4.4, 5.21], [7.22, 3.85, 3.29], [12.6, 0.33, 5.1], [3.53, 3.48, 1.67], [0.36, 10.44, 4.43], [5.08, 0.73, 10.06], [11.04, 8.76, 4.47], [1.12, 13.75, 6.58], [10.83, 9.43, 7.13], [6.53, 13.7, 8.51], [11.36, 14.61, 1.13], [12.85, 13.23, 2.97], [0.28, 11.23, 7.12], [9.55, 2.18, 6.53], [9.81, 4.94, 6.26], [7.52, 5.62, 7.59], [5.01, 2.28, 6.9], [11.69, 12.02, 6.82], [8.89, 12.2, 3.78], [6.6, 1.71, 14.25], [2.01, 6.26, 5.17], [10.48, 0.49, 9.79], [9.48, 5.77, 9.66], [7.27, 14.38, 1.31], [3.72, 0.39, 3.62], [3.7, 13.0, 5.48], [14.61, 2.43, 3.9], [6.34, 11.17, 4.3], [13.1, 0.07, 9.21], [6.47, 0.74, 3.75], [13.05, 4.33, 5.07], [1.11, 4.59, 2.32], [7.83, 6.61, 3.41], [9.8, 3.51, 0.97], [12.48, 4.06, 0.95], [6.51, 3.01, 9.17], [9.05, 2.33, 13.22], [9.26, 13.32, 6.27], [13.7, 8.06, 4.42], [10.37, 1.66, 3.92]]}}, "density": {"method": "The volume that VASP's r²SCAN+rVV10 gave after the learned potential's quench.", "known_error": "It was about 4% under the measured density in 32 chalcogenide glasses and films.", "g_per_cm3": 4.12}, "thermal_conductivity": {"method": "Calculated by the harmonic theory of Allen and Feldman, in r²SCAN+rVV10 without spin, by our plane-wave PAW DFT code. That relaxed the cell's atoms again at its volume, to 0.003 eV/Å, and found its force constants by perturbation theory, at 300 eV and Γ. They were interpolated to 4×4×4 wavevectors, with the long-ranged forces of the Born charges. A mode's diffusivity sums its couplings to the others by the heat flux, and we gave that sum's delta function a Gaussian's standard deviation of 0.45 meV, which is four spacings of the lower half of the modes. The modes have Bose–Einstein statistics, and the structure is frozen at every temperature. Anharmonicity, the long free paths of sound waves, any electrons' heat and a film's interfaces are left out.", "known_error": "It usually reads low, and it failed its check on changes. For about 35 chalcogenide glasses and films at room temperature, it gave a median of about 0.75 of the measured value, and 0.6 to 1.15 for eight in ten. Most bulk selenides read about 0.7, as did Ge₂Sb₂Te₅, the best-measured film, while one laboratory's films and two Te-rich glasses mostly read high. It followed the changes among bulk Ge–Ga–Se glasses, but among like tellurides it did worse than assuming none. Other temperatures are unchecked, and many such glasses soften or crystallise below 600 K.", "at_300_k_w_per_m_k": 0.136, "along_x_y_and_z_at_300_k_w_per_m_k": [0.173, 0.136, 0.0992], "by_temperature_w_per_m_k": {"100 K": 0.118, "150 K": 0.127, "200 K": 0.132, "250 K": 0.134, "300 K": 0.136, "400 K": 0.138, "500 K": 0.139, "600 K": 0.139}}, "dielectric_response": {"method": "Perturbation theory in r²SCAN+rVV10 by our DFT code, on one shifted k-point, with the ions' part from the harmonic modes at Γ. One soft mode can dominate that part in a cell.", "known_error": "These weren't checked against measurements, and defect levels in a quenched cell's gap can inflate them. In 99 chalcogenide cells the electronic constant was a median 6% above that of a method in VASP, and the static one 9%.", "electronic_dielectric_constant": 8.02, "static_dielectric_constant": 12.7, "mean_born_charges_e": {"As": 1.61, "Ge": 2.83, "S": -1.53, "Te": -0.02}}, "notes_on_the_results": {"caution": ["Some or all of this glass's cells have partly unmixed, into domains about as wide as a cell. So the values can depend on the cell's size, and needn't be a uniform glass's. "]}, "run_times": ["r²SCAN+rVV10 relaxation, perturbation theory with a field and Allen–Feldman sums in our DFT code (99 atoms): 937 s on 16 vCPUs (AMD EPYC)."]}